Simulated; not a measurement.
{"formula": "AgGaS2", "space_group": "Pna2_1", "property": "point defect", "of": {"defect": "Co on Ga's site"}, "method": {"name": "DD-RSH-CAM supercell at one k-point, with the atoms held where r²SCAN left them after a search in PBEsol, and corrected for its size", "program": "VASP 6.6.1, with our DFT code for the band gap and the permittivities, and pydefect 0.10.1 for the correction", "known_error": "Only four levels of V to Ni in semiconductors were checked, which were 0.5 eV from measured ones on average and up to 1.2."}, "notes": ["Charges from +2 to −2 were calculated, in a supercell of 64 atoms whose images lie 12.3 Å apart. There, at one mean-value k-point, away from Γ, VASP relaxed 23 defect structures with PBEsol, and then, with r²SCAN, the best at each charge that the defect held. A relaxation stops, often at its first step in the second functional, once it is predicted to gain under 4 meV more in the first or 8 meV in the second, and that gain is counted. One that runs out of steps may have up to 50 meV left. The size correction (after Kumagai and Oba) uses a static permittivity of 8.7 to 9.1 by axis.", "Where Co has a partly filled d or f shell, its levels are less sure, since its structures and spins come from semilocal functionals, and a hybrid too can misplace such a shell.", "An electron that might trap itself beside it wasn't sought. Only the nearest neighbours are listed, so longer bonds may be left out.", "The remaining notes are on the crystal's structure and ground state.", "r²SCAN puts Cu's and Ag's filled d levels too high, so such a compound's gap is typically 0.6 to 1.1 eV too narrow, and can close."], "caution": "Some of these results are doubtful; see the notes after them.", "structure": {"cell": {"a": 6.631, "b": 8.043, "c": 6.478}, "sites": [["Ag", "4a", 0.0856, 0.1263, 0], ["Ga", "4a", 0.0689, 0.6261, 0.008], ["S", "4a", 0.0589, 0.6083, 0.6545], ["S", "4a", 0.1001, 0.1404, 0.6097]], "relaxed_in": "r²SCAN", "starting_structure": "a guess, made by putting other elements into another crystal's structure, and relaxing or resizing it with learned potentials"}, "values": {"host_band_gap_eV": 2.95, "stable_charges": [0, -1], "transition_levels": [{"charges": "0/-1", "above_valence_band_eV": 0.24, "below_conduction_band_eV": 2.71}]}, "ground_state": {"method": "r²SCAN", "program": "our DFT code", "energy_above_hull_meV_per_atom": 0, "magnetic_order": "none"}, "notes_on_the_results": {"notes": ["VASP then ran DD-RSH-CAM on five of the defect's structures and on the perfect cell, with the atoms held. Those are the states that were stable in r²SCAN or might become so, with any other spin that lay lowest in PBEsol but that neither of the two could hold, and the hybrid hasn't tested any other charge. The valence-band top is the perfect cell's highest level, moved by r²SCAN's step from its k-point to the true top, and the gap of 2.9 eV is DD-RSH-CAM's by our DFT code. DD-RSH-CAM's share of exact exchange falls from 100% at short range to 16% at long range, which is the inverse of the crystal's electronic permittivity, and is half way between at 0.4 Å.", "As the Fermi level rises through the gap, the defect's charge goes from 0 to −1. (0/−1) lies 0.24 eV above the valence-band top and 2.71 eV below the conduction-band bottom. No positive state was found to be stable in the gap.", "Counting from the valence-band top, the study from r²SCAN's energies, in HSE06's gap of 2.4 eV, has (+1/0) at 0.24 eV; (0/−1) at 0.96 eV. That puts (+1/0) 2.14 eV and (0/−1) 1.42 eV below HSE06's conduction-band bottom.", "At a charge of 0, with four unpaired electrons and 81% of the atoms' spin on one Co, it has 4 S at 2.24 Å, where Ga had 4 S at 2.29 Å. At a charge of −1, with three unpaired electrons and 96% of the atoms' spin on one Co, it has 4 S at 2.26 to 2.29 Å, where Ga had 4 S at 2.29 Å.", "In DD-RSH-CAM some of the charge is in a band at a charge of +1, so that state is left out.", "At a charge of −1, DD-RSH-CAM leaves a force of 0.8 eV/Å, net of any in the perfect cell, on an atom, so that state might gain up to some tenths of an eV by relaxing.", "Another form of this crystal is 3 meV per atom lower, so this one may be unstable to a distortion that this supercell can't hold."]}, "run_times": {"this_property": ["Our DFT code, r²SCAN DFPT permittivity and Born charges with their ground state (16 atoms, 48 k-points, further k-points of its own for the field's response): 54 s on 16 vCPUs (AMD EPYC).", "Our DFT code, RPA@r²SCAN dielectric matrix at one q-point with its ground state (16 atoms, 2 k-points, 1,441 empty bands, 150 eV screening cutoff): 43 s on 16 vCPUs (AMD EPYC).", "Our DFT code, DD-RSH-CAM single point (16 atoms, 36 k-points): 1.9 min on 16 vCPUs (AMD EPYC).", "Our DFT code, DD-RSH-CAM's screened stand-in single point with band energies (16 atoms, 36 k-points, bands at 1 k-point): 2.3 min on 16 vCPUs (AMD EPYC).", "Our DFT code, r²SCAN single point (16 atoms, 36 k-points): 17 s on 4 vCPUs (AMD EPYC).", "Our DFT code, HSE06 single point with band energies (16 atoms, 36 k-points, bands at 1 k-point): 1.8 min on 16 vCPUs (AMD EPYC).", "Our DFT code, r²SCAN single point with band energies (16 atoms, 64 k-points, bands at 4 k-points): 21 s on 4 vCPUs (AMD EPYC).", "Our DFT code, r²SCAN DFPT Γ-point phonons, permittivity and Born charges with their ground state (16 atoms, 48 k-points, further k-points of its own for the field's response): 1.9 min on 16 vCPUs (AMD EPYC).", "pydefect, finite-size charge corrections, 30 runs: 2 s each on 4 vCPUs, summing to 60 s.", "Its runs, timed or not, include those on the perfect crystal, and the semilocal search for the defect's structures."]}}